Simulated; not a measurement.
{"formula": "MgHgS2", "space_group": "P-4m2", "property": "Seebeck coefficient against doping and temperature", "of": {"carriers": "electrons"}, "method": {"name": "Boltzmann equation at a constant relaxation time, on r²SCAN's bands with spin–orbit coupling", "program": "The DFT code and BoltzTraP2 26.3.1", "known_error": "In our only tests with gaps over 1 eV in r²SCAN, on three oxides and TiCoSb, whose gaps reach 2.2 eV, it fell short of all 14 measured coefficients, typically by a third."}, "notes": ["BoltzTraP2 interpolated the bands from 210 k-points that symmetry leaves distinct, and misses further points near the edges by about 1 meV.", "Each mass is that of one parabolic band with as many electrons and the same conductivity or Seebeck coefficient.", "The values without an axis are for grains of all orientations side by side.", "While one sign of carrier conducts, the coefficient depends on how the relaxation time changes with energy, and not on its length. The second set of values has scattering in proportion to the density of states, which in doped crystals missed measurements by more, nearly always falling short, and sometimes had the wrong sign.", "The highest power factor is sought among the dopings of 10¹⁷ to 10²¹ per cm³ that give the coefficient the carriers' own sign, and leave the Fermi level within 0.5 eV of the gap.", "Doping only moves the Fermi level in the static crystal's bands, which is crude at 10²¹ per cm³. Phonon drag and polarons are left out, and whether the crystal can be so doped or so heated isn't calculated.", "The remaining notes are on the crystal's structure and ground state.", "The gap in r²SCAN is typically 20 to 30% too narrow, by our tests."], "caution": "Some of these results are doubtful; see the notes after them.", "values": {"net_doping_per_cm3": [1e+18, 1e+19, 1e+20, 1e+21], "seebeck_coefficient_microvolt_per_K": {"300 K": [-282, -113, -31, null], "600 K": [-373, -187, -61, null], "900 K": [-430, -238, -89, null]}, "seebeck_coefficient_with_scattering_by_density_of_states_microvolt_per_K": {"300 K": [-231, -75, -11, null], "600 K": [-318, -136, -24, null], "900 K": [-370, -180, -41, null]}, "seebeck_coefficient_by_axis_microvolt_per_K": {"a": {"300 K": [-281, -113, -30, null], "600 K": [-373, -186, -60, null], "900 K": [-429, -237, -88, null]}, "c": {"300 K": [-282, -114, -32, null], "600 K": [-375, -189, -63, null], "900 K": [-432, -241, -92, null]}}, "conductivity_over_relaxation_time_1e18_per_ohm_m_s": {"300 K": [0.14, 1.3, 10, null], "600 K": [0.13, 1.3, 10, null], "900 K": [0.12, 1.2, 9.8, null]}, "conductivity_over_relaxation_time_by_axis_1e18_per_ohm_m_s": {"a": {"300 K": [0.15, 1.4, 11, null], "600 K": [0.14, 1.3, 11, null], "900 K": [0.13, 1.2, 10, null]}, "c": {"300 K": [0.12, 1.2, 9.5, null], "600 K": [0.12, 1.1, 9.3, null], "900 K": [0.11, 1.1, 9.1, null]}}, "undoped_seebeck_coefficient_microvolt_per_K": {"900 K": -594}, "undoped_seebeck_coefficient_with_scattering_by_density_of_states_microvolt_per_K": {"900 K": -825}, "undoped_seebeck_coefficient_by_axis_microvolt_per_K": {"a": {"900 K": -574}, "c": {"900 K": -644}}, "undoped_conductivity_over_relaxation_time_1e18_per_ohm_m_s": {"900 K": 0.00065}, "undoped_conductivity_over_relaxation_time_by_axis_1e18_per_ohm_m_s": {"a": {"900 K": 0.00069}, "c": {"900 K": 0.00057}}, "undoped_carriers_of_each_sign_per_cm3": {"900 K": 4600000000000000.0}, "fermi_level_above_the_conduction_band_bottom_eV": {"300 K": [-0.01, 0.08, 0.34, null], "600 K": [-0.09, 0.05, 0.33, null], "900 K": [-0.19, 0.0, 0.32, null]}, "conductivity_mass_in_electron_masses": {"300 K": [0.2, 0.21, 0.27, null], "600 K": [0.22, 0.22, 0.28, null], "900 K": [0.23, 0.24, 0.29, null]}, "seebeck_mass_in_electron_masses": {"300 K": [0.19, 0.19, 0.22, null], "600 K": [0.2, 0.2, 0.22, null], "900 K": [0.2, 0.21, 0.23, null]}, "highest_power_factor_over_relaxation_time_1e10_W_per_m_K2_s": {"300 K": 1.7, "600 K": 4.7, "900 K": 8.5}, "doping_at_that_power_factor_per_cm3": {"300 K": 7e+18, "600 K": 2e+19, "900 K": 4e+19}, "seebeck_coefficient_at_that_power_factor_microvolt_per_K": {"300 K": -134, "600 K": -134, "900 K": -137}, "gap_of_these_bands_eV": 1.51}, "structure": {"cell": {"a": 4.121, "c": 5.711}, "sites": [["Mg", "1a", 0, 0, 0], ["Hg", "1c", 0.5, 0.5, 0.5], ["S", "2g", 0, 0.5, 0.233]], "relaxed_in": "r²SCAN", "starting_structure": "a calculated one, made by putting other elements into a structure from the Materials Project or the Crystallography Open Database and relaxing it with the learned potential PET-OMat"}, "ground_state": {"method": "r²SCAN", "program": "dft", "energy_above_hull_meV_per_atom": 37, "magnetic_order": "none"}, "notes_on_the_results": {"notes": ["The bands have a gap of 1.51 eV, against a gap of 1.52 eV without spin–orbit coupling.", "Within 0.3 eV of their bottom, the conduction bands have minima at Γ (one valley).", "The undoped values hang on the gap, and the coefficient above all on the assumption that electrons and holes have the same relaxation time. At 900 K they hold only for a perfect crystal, since a real one's defects can outnumber so few carriers. At 900 K the coefficient can be tens of μV/K off, since the sums count no state over 18 kT from the Fermi level. At 300 and 600 K the gap is too wide for the sums to give them.", "A null Seebeck coefficient at one doping is where the Fermi level would lie over 0.5 eV beyond the gap, which wasn't calculated."]}, "run_times": {"this_property": ["r²SCAN+SOC single point with band energies, 3 runs (4 atoms, 96 k-points): from 7 s (bands at 7 k-points) to 21 s (bands at 56 k-points) on 4 vCPUs (AMD EPYC), summing to 38 s.", "r²SCAN+SOC single point with band energies (4 atoms, 96 k-points, bands at 125 k-points): 10 s on 16 vCPUs (AMD EPYC).", "BoltzTraP2, band interpolation and Boltzmann transport (4 atoms, 8 bands, 210 irreducible k-points): 15 s on 4 vCPUs (AMD EPYC).", "BoltzTraP2, band interpolation and search for valleys (4 atoms, 8 bands, 210 irreducible k-points): 16 s on 4 vCPUs (AMD EPYC).", "Together these used 7.3 vCPU-minutes."]}}